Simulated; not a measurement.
{"formula": "AgInAlSe4", "space_group": "I-4", "property": "magnetic moments under pressure", "method": {"name": "r²SCAN+rVV10, from cells of slightly less and more volume with the shape and atoms relaxed, at 0 K", "program": "dft", "known_error": "In our tests of r²SCAN on three strongly magnetic metals, the net moment's fall with pressure was within 12% of the measured one in two of them, but three times too small in YFe₂, and in 29 crystals whose d ln m/d ln V was 1 or more, another meta-GGA found no magnetic order in half, and typically differed by a factor of two in the rest."}, "caution": "Some of these results are doubtful; see the notes after them.", "values": {"log_moment_slope_with_log_volume": null, "hydrostatic_bulk_modulus_GPa": 30.7}, "structure": {"cell": {"a": 5.693, "c": 11.279}, "sites": [["Ag", "2a", 0, 0, 0], ["In", "2b", 0, 0, 0.5], ["Al", "2c", 0, 0.5, 0.25], ["Se", "8g", 0.2398, 0.2585, 0.8551]], "relaxed_in": "r²SCAN+rVV10", "starting_structure": "a calculated one from the Alexandria database"}, "ground_state": {"method": "r²SCAN+rVV10", "program": "dft", "energy_above_hull_meV_per_atom": 104, "magnetic_order": "ferromagnetic", "kind_of_order_is_decided_in_this_method": false}, "notes_on_the_results": {"notes": ["With 2% less and more volume (steps of 0.02 in ln V), and the shape and atoms relaxed, in the same magnetic order, the pressure changes by +0.65 and −0.58 GPa, which is a bulk modulus of 30.7 GPa. Each 1% of volume changes a by 0.54% and c by −0.07%.", "The moments are lost when squeezed, so no slope is given. From the squeezed cell to the stretched one, the integral of the spin density's size is 0.000, 0.079 and 0.104 μB per atom.", "In this method a strain lowers the structure's energy, so it is mechanically unstable, and these results are for it with its symmetry kept.", "The remaining notes are on the crystal's structure and ground state.", "The magnetic order is undecided, since no order with opposed spins was tried. DFT often gives a metal weak moments that the real one lacks, so this one's may not be real."]}, "run_times": {"this_property": ["r²SCAN+rVV10 relaxation in a fixed cell, 6 runs (7 atoms, 432 k-points, spin-polarised): from 24 s (2 steps) to 38 s (3 steps) on 16 vCPUs (AMD EPYC), summing to 3.0 min."]}}